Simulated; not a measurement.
{"formula": "InSiO3", "space_group": "P-31m", "property": "elastic stiffness", "method": {"name": "r²SCAN, from the stresses under strains of about 1% with the atoms relaxed, at 0 K", "program": "dft", "known_error": "In our tests of r²SCAN on semiconductors and insulators without moments, the bulk modulus was typically 6% from the measured one (167 crystals), and the shear modulus 4%, mostly too high (57)."}, "notes": ["The constants are the independent ones, in Voigt's notation, with x along a and y in the plane of a and b.", "The first three moduli are a polycrystal's, as Hill's means of Reuss's and Voigt's bounds, and they give the sound speeds and the Debye temperature. The hydrostatic bulk modulus is a single crystal's, in the limit of zero pressure. The minimum conductivity is Cahill's estimate of what vibrations alone would carry in the same solid fully disordered, at high temperature, and isn't the crystal's.", "An elastically stable crystal can still have unstable vibrations.", "The remaining notes are on the crystal's structure and ground state.", "The gap in r²SCAN is typically 20 to 30% too narrow, by our tests."], "caution": "Some of these results are doubtful; see the notes after them.", "values": {"bulk_modulus_GPa": 133, "shear_modulus_GPa": 55.8, "young_modulus_GPa": 147, "poisson_ratio": 0.32, "elastically_stable": true, "elastic_constants_GPa": {"C11": 294, "C12": 97.6, "C13": 62.9, "C33": 197, "C44": 26.6, "C15": -12.5}, "density_g_per_cm3": 4.75, "hydrostatic_bulk_modulus_GPa": 130, "bulk_modulus_bounds_GPa": [130, 137], "shear_modulus_bounds_GPa": [43.9, 67.7], "universal_anisotropy_index": 2.8, "bulk_over_shear_modulus": 2.39, "young_moduli_along_x_y_z_GPa": [242, 242, 176], "linear_compressibilities_along_x_y_z_per_TPa": [1.94, 1.94, 3.85], "longitudinal_sound_speed_km_per_s": 6.61, "transverse_sound_speed_km_per_s": 3.43, "mean_sound_speed_km_per_s": 3.84, "debye_temperature_K": 482, "minimum_lattice_thermal_conductivity_W_per_m_K": 1.3}, "structure": {"cell": {"a": 4.75, "c": 6.827}, "sites": [["In", "2e", 0, 0, 0.3007], ["Si", "2c", "1/3", "2/3", 0], ["O", "6k", 0.379, 0, 0.1437]], "relaxed_in": "r²SCAN", "starting_structure": "a calculated one from the Alexandria database"}, "ground_state": {"method": "r²SCAN", "program": "dft", "energy_above_hull_meV_per_atom": 74, "magnetic_order": "none"}, "notes_on_the_results": {"notes": ["The crystal is so anisotropic that its polycrystal's shear modulus, and what follows from that, is only a rough guide.", "The remaining notes are on the crystal's structure and ground state.", "The crystal's relaxation began in space group P-1 with 10 atoms in the primitive cell, and ended within 0.03 Å of the higher symmetry of space group P-31m."]}, "run_times": {"this_property": ["r²SCAN relaxation in a fixed cell for the elastic constants, 3 runs (10 atoms, 144 k-points): from 17 s to 29 s (both of those: 4 steps) on 4 vCPUs (Intel Xeon), summing to 63 s.", "r²SCAN relaxation in a fixed cell for the elastic constants, 5 runs (10 atoms, 144 k-points): from 3 s (1 step) to 4 s (5 steps) on one H100 GPU, summing to 16 s.", "r²SCAN relaxation in a fixed cell for the elastic constants (10 atoms, 144 k-points, 5 steps): 12 s on 16 vCPUs (Intel Xeon).", "Together these used 7.4 vCPU-minutes and 16 s of an H100."]}}